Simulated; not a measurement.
{"series": "Crystals in Pnma with 4 Nb, 4 Ni and 4+4 X in the primitive cell: Hall coefficients", "what_changes": "the element X, and at times its site or the structure's type", "about": "These values are gathered from the members' own records, and the series may have further members that aren't given here. A pair of members is compared in the methods that have both. The methods disagree on it if two put it in opposite orders, each by more than any stated margin, and it's otherwise too close to tell if one is within that margin. Signs are counted likewise. A percentage is null where the mean size is within the margin. Agreement between methods doesn't show that they're right.", "quantities": [{"quantity": "the mean weak-field Hall coefficient at 295 K, for equal mean free paths, in 1e-10 m³/C", "methods_and_checks": ["Plane-wave PAW DFT, on perfect crystals at zero pressure, some of which may really be disordered, or stable only at another pressure or temperature. The main method is r²SCAN. Every method takes the main one's 0 K lattice. The transport is semiclassical, and the scattering isn't calculated: all states are assumed to have equal paths. The mean is a third of the Hall tensor's trace, and is negative for electrons. Our Hall coefficients missed their lab check, which was fixed beforehand for equal paths. In 15 nonmagnetic compounds at room temperature, two of them silicides and none an aluminide, the main method's differed from the measured ones by a median 59%, with one sign wrong, and 5 of 14 elements' signs were wrong too. For equal times the compounds' differed by 57%, with no sign wrong. With the phonons' own scattering they differed by 39%, with no sign wrong, in the 14 that gave a value. Most of the measurements are of films or were read off figures, and three doubtful ones were left out. Other studies of three of our worst misses, which we looked for only afterwards, differ from those used by up to tenfold and lie nearer to ours, so these figures may overstate our errors up to twofold."], "members": [{"member": "NbNiB2 (Pnma)", "note": "In HSE06 the program warned of a possible lower state, with a gap or unpaired spins, though true metals can get that warning too. None was searched for. In r²SCAN its bands' parts of the mean Hall coefficient for equal paths nearly cancel, so unequal scattering could change even its sign. In r²SCAN its ρλ differs 3.1-fold between directions, so a polycrystal's Hall coefficient can lie far from this mean.", "r²SCAN": -1.86, "PBEsol": -2.38, "LAK": -2.29, "HSE06": 2.25, "r²SCAN with spin–orbit coupling": -1.52}, {"member": "NbNiP2 (Pnma)", "note": "In r²SCAN its bands' parts of the mean Hall coefficient for equal paths nearly cancel, so unequal scattering could change even its sign.", "r²SCAN": 3.48, "PBEsol": 4.22, "LAK": 3.19, "HSE06": 5.26, "r²SCAN with spin–orbit coupling": 3.92}, {"member": "NbNiAs2 (Pnma)", "note": "In r²SCAN its bands' parts of the mean Hall coefficient for equal paths nearly cancel, so unequal scattering could change even its sign.", "r²SCAN": 2.61, "PBEsol": 2.66, "LAK": 2.44, "HSE06": 3.84, "r²SCAN with spin–orbit coupling": 3.44}], "agreement": {"margin": 0.05, "all methods": {"on_each_member's_sign": {"agree": 2, "disagree": 1}, "on_each_pair's_order": {"agree": 3, "disagree": 0}}, "PBEsol against r²SCAN": {"on_each_member's_sign": {"agree": 3, "disagree": 0}, "on_each_pair's_order": {"agree": 3, "disagree": 0}, "mean_difference": 0.09, "mean_absolute_difference_as_percent_of_the_mean_size": 16.5, "mean_absolute_difference_in_changes_between_members_as_percent_of_their_mean_size": 23.6}, "LAK against r²SCAN": {"on_each_member's_sign": {"agree": 3, "disagree": 0}, "on_each_pair's_order": {"agree": 3, "disagree": 0}, "mean_difference": -0.297, "mean_absolute_difference_as_percent_of_the_mean_size": 11.2, "mean_absolute_difference_in_changes_between_members_as_percent_of_their_mean_size": 4.9}, "HSE06 against r²SCAN": {"on_each_member's_sign": {"agree": 2, "disagree": 1}, "on_each_pair's_order": {"agree": 3, "disagree": 0}, "mean_difference": 2.37, "mean_absolute_difference_as_percent_of_the_mean_size": 89.6, "mean_absolute_difference_in_changes_between_members_as_percent_of_their_mean_size": 53.9}, "r²SCAN with spin–orbit coupling against r²SCAN": {"on_each_member's_sign": {"agree": 3, "disagree": 0}, "on_each_pair's_order": {"agree": 3, "disagree": 0}, "mean_difference": 0.537, "mean_absolute_difference_as_percent_of_the_mean_size": 20.3, "mean_absolute_difference_in_changes_between_members_as_percent_of_their_mean_size": 9.2}}}, {"quantity": "the mean weak-field Hall coefficient at 295 K, for equal relaxation times, in 1e-10 m³/C", "methods_and_checks": ["Plane-wave PAW DFT, on perfect crystals at zero pressure, some of which may really be disordered, or stable only at another pressure or temperature. The main method is r²SCAN. Every method takes the main one's 0 K lattice. The transport is semiclassical, and the scattering isn't calculated: all states are assumed to have equal times. The mean is a third of the Hall tensor's trace, and is negative for electrons. Our Hall coefficients missed their lab check, which was fixed beforehand for equal paths. In 15 nonmagnetic compounds at room temperature, two of them silicides and none an aluminide, the main method's differed from the measured ones by a median 59%, with one sign wrong, and 5 of 14 elements' signs were wrong too. For equal times the compounds' differed by 57%, with no sign wrong. With the phonons' own scattering they differed by 39%, with no sign wrong, in the 14 that gave a value. Most of the measurements are of films or were read off figures, and three doubtful ones were left out. Other studies of three of our worst misses, which we looked for only afterwards, differ from those used by up to tenfold and lie nearer to ours, so these figures may overstate our errors up to twofold."], "members": [{"member": "NbNiB2 (Pnma)", "note": "In HSE06 the program warned of a possible lower state, with a gap or unpaired spins, though true metals can get that warning too. None was searched for. In r²SCAN its bands' parts of the mean Hall coefficient for equal paths nearly cancel, so unequal scattering could change even its sign. In r²SCAN its ρλ differs 3.1-fold between directions, so a polycrystal's Hall coefficient can lie far from this mean.", "r²SCAN": -2.51, "PBEsol": -2.81, "LAK": -2.96, "HSE06": 0.757, "r²SCAN with spin–orbit coupling": -2.12}, {"member": "NbNiP2 (Pnma)", "note": "In r²SCAN its bands' parts of the mean Hall coefficient for equal paths nearly cancel, so unequal scattering could change even its sign.", "r²SCAN": 5.21, "PBEsol": 5.85, "LAK": 4.85, "HSE06": 4.83, "r²SCAN with spin–orbit coupling": 5.64}, {"member": "NbNiAs2 (Pnma)", "note": "In r²SCAN its bands' parts of the mean Hall coefficient for equal paths nearly cancel, so unequal scattering could change even its sign.", "r²SCAN": 3.26, "PBEsol": 3.71, "LAK": 2.92, "HSE06": 3.08, "r²SCAN with spin–orbit coupling": 3.72}], "agreement": {"margin": 0.05, "all methods": {"on_each_member's_sign": {"agree": 2, "disagree": 1}, "on_each_pair's_order": {"agree": 3, "disagree": 0}}, "PBEsol against r²SCAN": {"on_each_member's_sign": {"agree": 3, "disagree": 0}, "on_each_pair's_order": {"agree": 3, "disagree": 0}, "mean_difference": 0.263, "mean_absolute_difference_as_percent_of_the_mean_size": 12.7, "mean_absolute_difference_in_changes_between_members_as_percent_of_their_mean_size": 12.2}, "LAK against r²SCAN": {"on_each_member's_sign": {"agree": 3, "disagree": 0}, "on_each_pair's_order": {"agree": 3, "disagree": 0}, "mean_difference": -0.383, "mean_absolute_difference_as_percent_of_the_mean_size": 10.5, "mean_absolute_difference_in_changes_between_members_as_percent_of_their_mean_size": 1.4}, "HSE06 against r²SCAN": {"on_each_member's_sign": {"agree": 2, "disagree": 1}, "on_each_pair's_order": {"agree": 3, "disagree": 0}, "mean_difference": 0.902, "mean_absolute_difference_as_percent_of_the_mean_size": 34.9, "mean_absolute_difference_in_changes_between_members_as_percent_of_their_mean_size": 47.2}, "r²SCAN with spin–orbit coupling against r²SCAN": {"on_each_member's_sign": {"agree": 3, "disagree": 0}, "on_each_pair's_order": {"agree": 3, "disagree": 0}, "mean_difference": 0.427, "mean_absolute_difference_as_percent_of_the_mean_size": 11.7, "mean_absolute_difference_in_changes_between_members_as_percent_of_their_mean_size": 0.9}}}, {"quantity": "the transverse magnetoresistance at 295 K, in 10 T and for a path of 10 nm, in %", "methods_and_checks": ["Plane-wave PAW DFT, on perfect crystals at zero pressure, some of which may really be disordered, or stable only at another pressure or temperature. The main method is r²SCAN. Every method takes the main one's 0 K lattice. The transport is semiclassical, and the scattering isn't calculated: all states are assumed to have equal paths. It's a mean over three axes at right angles, and has no lab check."], "members": [{"member": "NbNiB2 (Pnma)", "note": "In HSE06 the program warned of a possible lower state, with a gap or unpaired spins, though true metals can get that warning too. None was searched for.", "r²SCAN": 1.9, "PBEsol": 1.8, "LAK": 1.9, "HSE06": 2.2, "r²SCAN with spin–orbit coupling": 3.1}, {"member": "NbNiP2 (Pnma)", "r²SCAN": 2.2, "PBEsol": 2.0, "LAK": 2.3, "HSE06": 2.0, "r²SCAN with spin–orbit coupling": 3.4}, {"member": "NbNiAs2 (Pnma)", "r²SCAN": 2.1, "PBEsol": 2.1, "LAK": 2.0, "HSE06": 2.0, "r²SCAN with spin–orbit coupling": 3.2}], "agreement": {"margin": 0.01, "all methods": {"on_each_member's_sign": {"agree": 3, "disagree": 0}, "on_each_pair's_order": {"agree": 0, "disagree": 3}}, "PBEsol against r²SCAN": {"on_each_member's_sign": {"agree": 3, "disagree": 0}, "on_each_pair's_order": {"agree": 2, "disagree": 1}, "mean_difference": -0.1, "mean_absolute_difference_as_percent_of_the_mean_size": 4.8, "mean_absolute_difference_in_changes_between_members_as_percent_of_their_mean_size": 66.7}, "LAK against r²SCAN": {"on_each_member's_sign": {"agree": 3, "disagree": 0}, "on_each_pair's_order": {"agree": 3, "disagree": 0}, "mean_difference": 0.0, "mean_absolute_difference_as_percent_of_the_mean_size": 3.2, "mean_absolute_difference_in_changes_between_members_as_percent_of_their_mean_size": 66.7}, "HSE06 against r²SCAN": {"on_each_member's_sign": {"agree": 3, "disagree": 0}, "on_each_pair's_order": {"agree": 0, "disagree": 2, "too_close_to_tell": 1}, "mean_difference": 0.0, "mean_absolute_difference_as_percent_of_the_mean_size": 9.7, "mean_absolute_difference_in_changes_between_members_as_percent_of_their_mean_size": 166.7}, "r²SCAN with spin–orbit coupling against r²SCAN": {"on_each_member's_sign": {"agree": 3, "disagree": 0}, "on_each_pair's_order": {"agree": 3, "disagree": 0}, "mean_difference": 1.17, "mean_absolute_difference_as_percent_of_the_mean_size": 56.5, "mean_absolute_difference_in_changes_between_members_as_percent_of_their_mean_size": 33.3}}}]}